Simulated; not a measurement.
{"formula": "MgB4", "space_group": "Pnma", "property": "effective masses", "method": {"name": "r²SCAN without spin–orbit coupling or phonons, as the bare bands' conductivity masses, averaged over each edge's carriers at 300 K", "program": "The DFT code and BoltzTraP2 26.3.1", "known_error": "In our tests against HSE06 with spin–orbit coupling, r²SCAN's mean masses were 8% off for the electrons of 12 semiconductors and 13% off for the holes of nine, which were mostly too light."}, "notes": ["A carrier's mass is the harmonic mean over directions.", "The distance to the next band is the least at one k-point, among the states within 0.1 eV of the edge.", "Coordinates of k are in the reciprocal axes of the conventional cell."], "caution": "The crystal's structure or ground state is in some doubt; see the notes after the results.", "structure": {"cell": {"a": 5.483, "b": 4.38, "c": 7.398}, "sites": [["Mg", "4c", 0.043, 0.25, 0.1386], ["B", "4c", 0.0521, 0.25, 0.6478], ["B", "4c", 0.2214, 0.25, 0.8477], ["B", "8d", 0.1328, 0.0581, 0.4372]], "relaxed_in": "r²SCAN", "starting_structure": "a measured one from the Crystallography Open Database"}, "values": {"electron_mass_mₑ": 0.48, "electron_masses_by_direction_mₑ": {"along b": 0.26, "along c": 0.52, "along a": 2.3}, "electron_density_of_states_mass_mₑ": 1.7, "effective_density_of_conduction_states_at_300_K_per_cm3": 5.8e+19, "conduction_bottom_at": "near k = (0.34, 0, 0.47)", "distance_to_the_next_conduction_band_eV": 0.0, "hole_mass_mₑ": 0.27, "hole_masses_by_direction_mₑ": {"along a": 0.13, "along c": 0.56, "along b": 0.72}, "hole_density_of_states_mass_mₑ": 0.38, "effective_density_of_valence_states_at_300_K_per_cm3": 5.9e+18, "valence_top_at": "Γ", "distance_to_the_next_valence_band_eV": 1.91}, "ground_state": {"method": "r²SCAN", "program": "dft", "energy_above_hull_meV_per_atom": 0, "magnetic_order": "none"}, "notes_on_the_results": {"notes": ["The remaining notes are on the crystal's structure and ground state.", "In r²SCAN, a gap as narrow as this crystal's is often half the real one, or less."]}, "run_times": {"this_property": ["r²SCAN single point with band energies, 6 runs (20 atoms, 120 k-points): from 5 s (bands at 172 k-points) to 14 s (bands at 320 k-points) on 16 vCPUs, summing to 48 s.", "r²SCAN single point with band energies (20 atoms, 120 k-points, bands at 1 k-point): 3 s on 4 vCPUs (AMD EPYC).", "BoltzTraP2, band interpolation and Boltzmann transport (20 atoms, 3 bands, 684 irreducible k-points): 30 s on 4 vCPUs (AMD EPYC).", "Together these used 15 vCPU-minutes."]}}